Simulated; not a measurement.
{"property": "core-level binding energies and their shifts (XPS)", "surface": "α-quartz SiO₂(10-10) with 7.6 vicinal silanols per nm²", "species": "The face's own top atoms, with nothing added.", "structure_from": "r²SCAN+rVV10 in our DFT code relaxed it.", "series": ["Core levels of hydroxylated SiO₂, changing its form and face"], "slab": "The slab was cut from the bulk crystal, with six planes of Si. Its lowest layers are held at the bulk's places, and their cut bonds are capped with OH. Its top was annealed with the learned potential PET-MAD-S 1.6, and r²SCAN+rVV10 then chose among several forms. Here its cell has 30 Si, 70 O and 20 H in all, on 1.31 nm².", "definition": "A binding energy is the energy that takes one electron out of that atom's core shell, with the other electrons relaxed and the nuclei held, as in the main line of an X-ray photoelectron spectrum (XPS). It counts from the clean face's vacuum level, with the substrate's own lines held where they are on the clean face, as spectra are aligned in practice. A measured spectrum counts from the sample's Fermi level, and so lies several eV lower, so it's the distances between the lines here, the substrate's included, that compare with one. A shift is this line less the other, so that a positive one is a higher binding energy. Its initial-state part is the change in the depth of the shell's Kohn–Sham level without a hole, and its final-state part is the rest, which is negative where the hole is better screened. Satellites, multiplets and vibrations are left out.", "method": "Plane-wave PAW DFT in VASP 6.6.1, in r²SCAN, HSE06 and PBEsol, all on that one structure, with a cutoff of 450 eV, real-space projectors, Gaussian smearing of 0.05 eV, the Γ point, and the Coulomb kernel cut off across the vacuum. The PAW files are Si_GW, O and H. Each energy is the difference of two self-consistent total energies, with and without the hole (ΔSCF). The hole is spherical and has no spin, and the rest of the core is frozen. The runs have no spin. The electron leaves the slab. Our own classical correction turns the thin slab, with a hole in every cell, into a thick solid with one hole. It treats the hole as a charge in a layered dielectric (after Komsa and Pasquarello, Phys. Rev. Lett. 110, 095505, 2013), whose permittivity is the slab's own answer to a field in r²SCAN. With a hole the bands' fillings are held, with few or no empty bands, so VASP's warnings of too few bands and of their order are expected. The energy is minimised until a step gains under 3 meV, or for at most 16 steps (twice, if those still gain over 30), in PBEsol from the ground state's orbitals, and then in each other functional from the last one's. That aims at the state which grows out of the ground state, though where the hole pulls an empty level down, electrons can drift into it. Charges are Bader's, from critic2, and count the hole's own. They're only a rough guide to a shift, since a hole makes its atom's basin swell, and the border between two atoms of one element moves easily. A bond here is a distance within about 0.4 Å of the sum of two covalent radii.", "scale": "The calculation gives only differences, so each functional is made to match one measured line of each element, which no shift depends on: O 1s at 539.9 eV in H2O gas (as given by Ozaki et al., 2016); Si 2p3/2 at 107.1 eV in SiH4 gas (our estimate from the 107.3 eV that Ozaki et al., 2016 give for Si 2p, which we take for the doublet's centre).", "known_errors": "Our lab check was on OH, water and small molecules on oxides, half of them on TiO₂. r²SCAN missed 14 measured shifts between two lines of one element in one sample by 0.30 eV on average, or 11% of their mean size (HSE06 by 0.31 eV and PBEsol by 0.29 eV), and by 1.1 at most, and had the right sign in 14 of the 14 of 0.2 eV or more. It missed 4 distances between lines of unlike elements by 0.34 eV on average, or 0.16% (HSE06 by 0.26 eV and PBEsol by 0.53 eV), and by 0.5 at most. That met our own marks. It had no case like this one, with such a species on this sort of substrate, so these values' errors may be larger. On the molecules by which we chose the PAW files, r²SCAN's shifts differed on average from those of all-electron PySCF, whose whole core relaxes, by 0.03 eV for O (2%; 8 molecules; 0.05 eV in the final-state part alone) and 0.18 eV for Si (7%; 6 molecules; 0.11 eV in the final-state part alone). In tests on a few insulators and semiconductors, a line moved by 0.03 eV on average and 0.16 at most with the holes twice as far apart, at the same coverage (21 holes, in PBEsol); by 0.03 eV on average and 0.10 at most with a thicker slab (9 holes, in PBEsol); by 0.01 eV on average and 0.08 at most with a finer k-mesh (15 holes, in PBEsol); by 0.03 eV on average and 0.13 at most with a cutoff of 600 eV and exact projectors (9 holes, in r²SCAN). Between our thin slabs of one compound, the distance of the substrate's own lines from each other varies by up to about 0.4 eV (0.7 in SrTiO₃). A line also depends on its structure: bonds 0.02 Å shorter moved one molecule's Hf 4f by 0.22 eV.", "substrate": {"about": "Its own lines are of a hole on one atom near the clean slab's middle, which is only 5 Å under its outermost atoms, moved by their initial-state shifts to the mean of that element's atoms there.", "binding_energy_eV": {"Si 2p3/2": {"r²SCAN": 108.79, "HSE06": 108.83, "PBEsol": 108.53}, "O 1s": {"r²SCAN": 538.12, "HSE06": 538.09, "PBEsol": 538.08}}, "electronic_permittivity_in_the_slab's_middle_in_r²SCAN": 2.4}, "lines": [{"line": "O 1s", "atom": "O1", "which_is": "O bonded to H and Si", "atoms_like_it_with_itself": 5, "bond_lengths_ang": {"H": [0.98], "Si": [1.61]}, "hydrogen_bonds": ["accepted from O, 2.21 Å from the H", "donated to O, 1.74 Å from the H"], "height_over_the_clean_face's_outermost_heavy_atom_ang": 0.0, "binding_energy_eV": {"r²SCAN": 538.27, "HSE06": 538.26, "PBEsol": 538.23}, "shifts": [{"from": "the substrate's own line", "eV": {"r²SCAN": 0.15, "HSE06": 0.17, "PBEsol": 0.16}, "initial-state_part_in_r²SCAN_eV": -0.28, "final-state_part_in_r²SCAN_eV": 0.43}], "in_r²SCAN": {"bader_charge_without_and_with_the_hole_e": [-1.5, null], "correction_for_the_hole's_images_already_included_eV": 2.42}}, {"line": "O 1s", "atom": "O2", "which_is": "O bonded to H and Si", "atoms_like_it_with_itself": 5, "bond_lengths_ang": {"H": [0.97], "Si": [1.64]}, "hydrogen_bonds": ["donated to O, 2.20 Å from the H", "accepted from O, 1.74 Å from the H"], "height_over_the_clean_face's_outermost_heavy_atom_ang": -0.3, "binding_energy_eV": {"r²SCAN": 538.9, "HSE06": 538.89, "PBEsol": 538.85}, "shifts": [{"from": "the substrate's own line", "eV": {"r²SCAN": 0.79, "HSE06": 0.8, "PBEsol": 0.77}, "initial-state_part_in_r²SCAN_eV": 0.3, "final-state_part_in_r²SCAN_eV": 0.49}], "in_r²SCAN": {"bader_charge_without_and_with_the_hole_e": [-1.48, -0.88], "correction_for_the_hole's_images_already_included_eV": 2.4}}, {"line": "Si 2p3/2", "atom": "Si3", "which_is": "Si bonded to 4 O", "atoms_like_it_with_itself": 10, "bond_lengths_ang": {"O": [1.61, 1.61, 1.62, 1.62]}, "height_over_the_clean_face's_outermost_heavy_atom_ang": -1.3, "binding_energy_eV": {"r²SCAN": 108.78, "HSE06": 108.83, "PBEsol": 108.54}, "shifts": [{"from": "the substrate's own line", "eV": {"r²SCAN": -0.01, "HSE06": -0.01, "PBEsol": 0.01}, "initial-state_part_in_r²SCAN_eV": -0.21, "final-state_part_in_r²SCAN_eV": 0.2}], "in_r²SCAN": {"bader_charge_without_and_with_the_hole_e": [3.22, 3.49], "range_of_the_like_atoms'_initial-state_shifts_from_this_one_eV": [0.0, 0.21], "correction_for_the_hole's_images_already_included_eV": 2.33}}, {"line": "O 1s", "atom": "O4", "which_is": "O bonded to 2 Si", "atoms_like_it_with_itself": 5, "bond_lengths_ang": {"Si": [1.61, 1.61]}, "height_over_the_clean_face's_outermost_heavy_atom_ang": -1.1, "binding_energy_eV": {"r²SCAN": 538.25, "HSE06": 538.23, "PBEsol": 538.23}, "shifts": [{"from": "the substrate's own line", "eV": {"r²SCAN": 0.14, "HSE06": 0.14, "PBEsol": 0.15}, "initial-state_part_in_r²SCAN_eV": -0.08, "final-state_part_in_r²SCAN_eV": 0.22}], "in_r²SCAN": {"bader_charge_without_and_with_the_hole_e": [-1.62, -0.9], "correction_for_the_hole's_images_already_included_eV": 2.33}}, {"line": "O 1s", "atom": "O5", "which_is": "O bonded to 2 Si", "atoms_like_it_with_itself": 5, "bond_lengths_ang": {"Si": [1.61, 1.63]}, "height_over_the_clean_face's_outermost_heavy_atom_ang": -1.6, "binding_energy_eV": {"r²SCAN": 538.41, "HSE06": 538.38, "PBEsol": 538.38}, "shifts": [{"from": "the substrate's own line", "eV": {"r²SCAN": 0.3, "HSE06": 0.3, "PBEsol": 0.3}, "initial-state_part_in_r²SCAN_eV": 0.11, "final-state_part_in_r²SCAN_eV": 0.19}], "in_r²SCAN": {"bader_charge_without_and_with_the_hole_e": [-1.62, -0.89], "correction_for_the_hole's_images_already_included_eV": 2.32}}, {"line": "O 1s", "atom": "O6", "which_is": "O bonded to 2 Si", "atoms_like_it_with_itself": 10, "bond_lengths_ang": {"Si": [1.61, 1.62]}, "height_over_the_clean_face's_outermost_heavy_atom_ang": -2.6, "binding_energy_eV": {"r²SCAN": 538.11, "HSE06": 538.09, "PBEsol": 538.08}, "shifts": [{"from": "the substrate's own line", "eV": {"r²SCAN": -0.01, "HSE06": 0.0, "PBEsol": 0.0}, "initial-state_part_in_r²SCAN_eV": -0.06, "final-state_part_in_r²SCAN_eV": 0.05}], "in_r²SCAN": {"bader_charge_without_and_with_the_hole_e": [-1.62, -0.9], "range_of_the_like_atoms'_initial-state_shifts_from_this_one_eV": [0.0, 0.13], "correction_for_the_hole's_images_already_included_eV": 2.26}}], "agreement_of_the_functionals": {"shifts_whose_sign_they_agree_on": 4, "shifts_whose_sign_they_disagree_on": 0, "other_shifts_within_0.1_eV_of_zero_in_one_or_more": 2, "their_mean_span": "0.02 eV, or 7% of the shifts' mean size"}, "structure": {"about": "In Å, with z along the outward normal. The atoms with lines are numbered, and the slab's nearest atoms follow.", "cell_ang": [[11.121, 0.0, 0.0], [0.937, 11.766, 0.0], [0.0, 0.0, 20.0]], "atoms": ["O1 0.00 0.00 0.00", "O2 -3.73 -2.26 -0.28", "Si3 -4.39 1.46 -1.34", "O4 -1.69 -6.81 -1.12", "O5 0.08 -8.62 -1.62", "O6 -3.92 2.34 -2.61", "H -4.66 -2.20 -0.02", "H -0.43 0.88 0.01", "Si -2.65 2.47 -3.61", "Si -1.51 -8.37 -1.49", "Si -2.73 -5.60 -1.34", "Si -0.13 -0.89 -1.34", "O -3.35 0.24 -1.12", "O -4.26 2.35 0.00", "O -5.84 0.79 -1.62", "Si 1.53 -7.95 -1.34", "Si -3.17 -1.31 -1.49", "H -3.03 -3.83 0.01", "H 2.20 0.16 -0.02", "H -4.70 3.23 0.01", "O 0.91 -2.11 -1.12", "O -2.60 -4.71 0.00", "O -3.07 3.48 -4.79", "O -4.18 -6.27 -1.62", "O 2.57 -9.17 -1.12", "O -2.31 1.00 -4.19", "O -1.58 -1.57 -1.62", "O -2.07 -9.32 -0.28", "O -2.26 -4.72 -2.61", "O 0.34 -0.01 -2.61"]}, "run_times": ["the ground state of a slab in VASP, in PBEsol and then r²SCAN and then HSE06, with its answer to a field (120 atoms): 698 s on 16 vCPUs (Intel Xeon).", "a core hole of a slab in VASP, in PBEsol and then r²SCAN and then HSE06, 8 runs (120 atoms): 508 to 732 s each on 16 vCPUs (AMD EPYC, Intel Xeon)."]}